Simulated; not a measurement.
{"formula": "Ce3ReN6", "space_group": "Cmc2_1", "property": "magnetic ground state among collinear orders", "method": {"name": "r²SCAN", "program": "dft", "known_error": "On compounds of Ce, Yb and the actinides in our tests, it told rightly whether a magnet has a net moment or is an antiferromagnet in 29 of 41, and gave moments to 30 of 43 that have no magnetic order. Its competing phases and elements may have used any of our builds. Put on one zero, their energies agreed within 0.13 meV per atom in nine of ten, but about one magnetic run in fifty ended in another state."}, "notes": ["The moments are spins alone, and a site's is that within a sphere whose radius is about 0.4 of its atom's shortest bond.", "A label such as Ce1 counts that element's sites, in the structure's order.", "The values with spin–orbit coupling rest on a further run, with no atom moved and the spins started along c. All the others leave it out.", "The polarisation is averaged over about 0.1 eV.", "r²SCAN leaves the 4f electron of trivalent Ce at the Fermi level, which can make an insulator a metal. A partly filled 4f shell has several states in r²SCAN, and a calculation can end in one that is up to 0.1 eV per atom above the lowest.", "r²SCAN can give a metal moments that are too large, or that the real one lacks, and can choose the wrong order.", "The moment on Ce is the spin alone, without the orbital moment, which opposes the spin and is usually larger."], "caution": "Some of these results are doubtful; see the notes after them.", "structure": {"cell": {"a": 9.259, "b": 11.812, "c": 5.625}, "sites": [["Ce", "4a", 0, 0.0981, 0], ["Ce", "8b", 0.2011, 0.3985, 0.0232], ["Re", "4a", 0, 0.304, 0.5731], ["N", "4a", 0, 0.2877, 0.2503], ["N", "4a", 0, 0.4486, 0.6796], ["N", "8b", 0.1522, 0.241, 0.7245], ["N", "8b", 0.1561, 0.0079, 0.2657]], "relaxed_in": "r²SCAN", "starting_structure": "a calculated one from the Alexandria database"}, "values": {"magnetic_order": "ferromagnetic", "kind_of_order_is_decided_in_this_method": false, "net_moment_μB_per_formula_unit": 1.0, "magnetisation_T": 0.076, "site_moments_μB": {"Ce1": 0.05, "Ce2": 0.45}, "spin_polarisation_at_fermi_level_percent": 100, "whole_band_gap_of_the_insulating_spin_eV": 1.72, "with_spin_orbit": {"sizes_of_spin_moments_μB": {"Ce": {"from": 0.05, "to": 0.43}}, "net_spin_moment_μB_per_formula_unit": 0.96}, "without_it_on_the_same_k_points": {"sizes_of_spin_moments_μB": {"Ce": {"from": 0.05, "to": 0.45}}, "net_spin_moment_μB_per_formula_unit": 1.0}, "list_of_orders": [{"order": "parallel spins", "energy_meV_per_magnetic_atom": 0}, {"order": "spins opposed in all of the Ce2–Ce2 pairs at 3.70 Å, none at 4.59 Å, all at 5.25 Å and all at 5.98 Å", "energy_meV_per_magnetic_atom": 0.9}, {"order": "spins opposed in half of the Ce2–Ce2 pairs at 3.70 Å, half at 4.59 Å, half at 5.25 Å and none at 5.98 Å", "energy_meV_per_magnetic_atom": 1.0}, {"order": "spins opposed in all of the Ce2–Ce2 pairs at 3.70 Å, all at 4.59 Å, all at 5.25 Å and none at 5.98 Å", "energy_meV_per_magnetic_atom": 1.1}]}, "ground_state": {"method": "r²SCAN", "program": "dft", "energy_above_hull_meV_per_atom": 0}, "notes_on_the_results": {"notes": ["By their coarse meshes of k-points, the list's energies can be several meV off.", "The magnetic order is undecided, since the lowest states are too close to rank with confidence. One of them has opposed spins and no net moment, and the values are for another. The pairs that N bridges at over 140° are Ce–N–Ce at 5.25 Å (146°).", "This is the lowest state found from 14 collinear starts. The list's distances and energies, per magnetic atom, are from rougher runs with fewer k-points, on the structure relaxed from parallel spins. With the full k-points, and relaxed only where that promised a gain, the best other state lies 0.9 meV per magnetic atom higher. The list leaves out further states, from +1.1 up. The atoms that count as magnetic here are 2/3 of the Ce.", "It is a half-metal, with its gap in the minority spin.", "Spin–orbit coupling takes the ground state's density of states at the Fermi level from 0.65 to 0.87 per eV per atom. So large a change may come from a sharp peak, and is then unreliable."]}}